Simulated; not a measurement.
{"conductor": "Ru (hcp)", "boundary": "(11-22)[1-100] symmetric tilt boundary", "disorientation_deg": 65, "guest": "B", "series": ["The resistance that guests add to the (11-22)[1-100] symmetric tilt boundary of Ru (hcp)", "The resistance that B adds to conductors' grain boundaries"], "method": "Landauer transmission at zero bias between two semi-infinite perfect crystals, from plane-wave PAW DFT in our DFT code, in r²SCAN, PBEsol and LAK (the meta-GGA of Lebeda, Aschebrock and Kümmel), all on one structure. The junction's potential comes from a slab of 87 atoms, with about 15 Å or more of each crystal, k-points that span 38 Å or more, a Gaussian smearing of 0.1 eV and no search for lower electronic states. Each crystal's potential comes from a bulk run of its own. The plane waves fade out smoothly around 450 eV in r²SCAN, 360 eV in PBEsol and 570 eV in LAK. The conductance per area, G, is averaged over the electrons' energies at 300 K, with the atoms at rest, and is summed over 763 inequivalent k-points in r²SCAN, which the program refined. With G₁ and G₂ the perfect crystals' ballistic conductances, the specific resistance is 1/G − (1/G₁ + 1/G₂)/2, a formula that takes the arriving electrons' directions to be randomised. 1 fΩ m² is 10⁻¹⁵ Ω m². Those sizes and methods are of the cell with 4.23 guests per nm². The clean boundary has the same cutoffs, in its own repeat.", "structure_found_by": "The clean boundary is flat, ordered and at 0 K. 2,347 trials on interatomic potentials, ranked by the learned potential PET-MAD, proposed its forms. r²SCAN relaxed the best in a periodic bicrystal, whose boundaries are about 13 Å apart, and this is the lowest that ended soundly, or the simplest that ties with it. It was then set between two perfect crystals at r²SCAN's lattice, which were held at the offset of that bicrystal's grains, and r²SCAN relaxed the 20 Å between them again, in a slab with about 7 Å or more of each. At 1.06 guests per nm², a learned potential proposed the guest's sites, r²SCAN relaxed 3 of them, and the lowest sound one was taken. Each denser cell starts from that site in a smaller repeat, with no new search, so it needn't be the lowest form at its coverage, and whether it would form wasn't calculated. Every cell was relaxed as a bicrystal with guests at one of its two boundaries, whose grains could part and slide, and then between perfect crystals as the clean one was. The guests are an ordered array, and not a random one. The dilute guest had no moment over 0.1 μB, so no cell has spin.", "tests": "On 15 ordered grain boundaries in 11 conductors, 25 Å of each crystal in the slab changed the resistance by at most 0.5%. Relaxing a region about 10 Å thicker around each of those boundaries changed its resistance by at most 2%. As a second code, SIESTA with TBtrans repeated 200 of our smaller ordered boundaries in PBEsol, on the same structures and by the same formula. Of those, 95 had a guest, and 183 were drawn at random. It gave no result on 2 more. Our DFT code's whole resistance differed from SIESTA's by a median 1.3%, and by at most 20%. In seven null tests, in which the guest was the host's own atom in a shaken supercell, the resistance came within 1.5% of the clean boundary's, and our margin for a real change is twice that. Without the refined run, what the guests add in the main method moved by a median 0.2% of the clean boundary's resistance, and by at most 3%, in 51 cells of 19 cases. A null test at copper's coherent twin was then 3.6% off, so without that run the margin is 7% at a boundary that reflects under a tenth.", "lab_check": "We found no usable measurement of what a known amount of an impurity adds to a boundary's resistance. On elemental metals' clean boundaries this method missed its lab check, as in earlier studies, since real polycrystals resisted up to several times as much.", "the_dilute_site": {"about": "In r²SCAN, PBEsol and RPBE, on r²SCAN's structures, scaled to each method's lattice, at a fixed length and at 0 K. A negative energy favours the boundary over the guest's lowest site in the bulk. In 20 tests, twice the area moved such an energy by about 0.04 eV on average (3 to 6% of the mean size), and by 0.2 eV at most. The lab check above isn't of these energies.", "sort": "an added atom", "distance_from_the_boundary's_plane_A": 0.0, "segregation_energy_eV": {"r²SCAN": -1.52, "PBEsol": -1.62, "RPBE": -1.41}}, "by_coverage": [{"guests_per_nm2": 1.06, "guests'_spacing_along_their_rows_and_between_those_A": [10.1, 9.3], "doubts": ["Some of these results are doubtful; see the notes after them."], "results": {"r²SCAN": {"specific_resistance_fOhm_m2": 0.393, "conductance_per_fOhm_m2": 1.012, "perfect_crystal's_ballistic_conductance_per_fOhm_m2": 1.68, "percent_of_channels_reflected": 39.8, "program's_estimate_of_the_k_sum's_error_in_the_conductance_percent": 0.9}, "PBEsol": {"specific_resistance_fOhm_m2": 0.395, "conductance_per_fOhm_m2": 1.007, "perfect_crystal's_ballistic_conductance_per_fOhm_m2": 1.67, "percent_of_channels_reflected": 39.8, "program's_estimate_of_the_k_sum's_error_in_the_conductance_percent": 0.9}, "LAK": {"specific_resistance_fOhm_m2": 0.394, "conductance_per_fOhm_m2": 1.012, "perfect_crystal's_ballistic_conductance_per_fOhm_m2": 1.69, "percent_of_channels_reflected": 39.9, "program's_estimate_of_the_k_sum's_error_in_the_conductance_percent": 0.8}}, "clean_boundary's_specific_resistance_fOhm_m2": {"r²SCAN": 0.392, "PBEsol": 0.393, "LAK": 0.394}, "added_resistance_fOhm_m2": {"r²SCAN": 0.001, "PBEsol": 0.001, "LAK": 0.001}, "added_as_percent_of_the_clean": {"r²SCAN": 0, "PBEsol": 0, "LAK": 0}, "agreement": "The change is within our margin of 3% in every method.", "in_r²SCAN": {"guest's_neighbours_within_1.25_times_its_shortest_bonds_A": {"Ru": [2.09, 2.11, 2.11, 2.11, 2.13, 2.13, 2.6, 2.6]}, "widening_over_the_clean_boundary_A": 0.04, "grains'_slide_from_the_start_A": 0.0, "largest_change_in_a_distance_under_3.5_A_from_the_start_A": 0.01, "guest's_Bader_charge_e": -0.12}, "notes_on_the_results": {"doubts": ["In r²SCAN and PBEsol and LAK this cell or the clean one lacks the second, refined self-consistent run, so their difference is less sure."]}}, {"guests_per_nm2": 4.23, "guests'_spacing_along_their_rows_and_between_those_A": [4.7, 5.0], "doubts": ["Some of these results are doubtful; see the notes after them."], "results": {"r²SCAN": {"specific_resistance_fOhm_m2": 0.406, "conductance_per_fOhm_m2": 0.9985, "perfect_crystal's_ballistic_conductance_per_fOhm_m2": 1.68, "percent_of_channels_reflected": 40.5, "program's_estimate_of_the_k_sum's_error_in_the_conductance_percent": 0.7}, "PBEsol": {"specific_resistance_fOhm_m2": 0.406, "conductance_per_fOhm_m2": 0.9955, "perfect_crystal's_ballistic_conductance_per_fOhm_m2": 1.67, "percent_of_channels_reflected": 40.4, "program's_estimate_of_the_k_sum's_error_in_the_conductance_percent": 0.7}, "LAK": {"specific_resistance_fOhm_m2": 0.407, "conductance_per_fOhm_m2": 0.9988, "perfect_crystal's_ballistic_conductance_per_fOhm_m2": 1.68, "percent_of_channels_reflected": 40.6, "program's_estimate_of_the_k_sum's_error_in_the_conductance_percent": 0.7}}, "clean_boundary's_specific_resistance_fOhm_m2": {"r²SCAN": 0.392, "PBEsol": 0.393, "LAK": 0.394}, "added_resistance_fOhm_m2": {"r²SCAN": 0.014, "PBEsol": 0.012, "LAK": 0.013}, "added_as_percent_of_the_clean": {"r²SCAN": 3, "PBEsol": 3, "LAK": 3}, "agreement": "All 3 methods with a value have it raise the resistance, by 3%.", "in_r²SCAN": {"guest's_neighbours_within_1.25_times_its_shortest_bonds_A": {"Ru": [2.1, 2.11, 2.11, 2.11, 2.12, 2.12]}, "widening_over_the_clean_boundary_A": 0.15, "grains'_slide_from_the_start_A": 0.01, "largest_change_in_a_distance_under_3.5_A_from_the_start_A": 0.1, "guest's_Bader_charge_e": -0.1}, "notes_on_the_results": {"doubts": ["In r²SCAN and PBEsol and LAK this cell or the clean one lacks the second, refined self-consistent run, so their difference is less sure."]}}], "the_boundary": {"about": "In r²SCAN, for the clean boundary in the periodic bicrystal. A bond joins atoms within 3.24 Å. An atom is disturbed if its neighbours lie, as a root mean square, over a tenth of the shortest bond from their places in either grain.", "lattice_constants_A": [2.704, 2.704, 4.262], "energy_J_m2": 0.768, "excess_volume_A3_per_A2": 0.13, "repeat's_area_A2": 23.6, "the_boundary's_plane_is": "a mirror", "disturbed_atoms_per_nm2": 25.4, "net_bonds_missing_per_nm2": 8.5, "shortest_distances_A": {"bicrystal": {"Ru–Ru": 2.5}, "bulk": {"Ru–Ru": 2.64}}}, "structure_at_4.23_guests_per_nm2": {"guest's_place_among_the_atoms_between_counted_from_0": 18, "repeat_in_the_plane_A": [[4.6836, 0.0, 0.0], [0.0, 5.0477, 0.0]], "lower_crystal": {"fills_the_heights_below_A": 2.919, "vectors_A": [[4.6836, 0.0, 0.0], [0.0, 5.0477, 0.0], [-2.3418, 0.7243, 1.1417]], "atoms_A": [["Ru", 3.908, 3.424, 5.773], ["Ru", 5.469, 1.625, 6.915]]}, "atoms_between_A": [["Ru", 3.129, 4.503, 3.489], ["Ru", 3.907, 1.979, 3.489], ["Ru", 0.786, 0.181, 4.633], ["Ru", 1.566, 2.705, 4.632], ["Ru", 3.13, 0.907, 5.776], ["Ru", 3.908, 3.431, 5.777], ["Ru", 1.57, 4.147, 6.904], ["Ru", 0.786, 1.622, 6.907], ["Ru", 3.128, 2.363, 8.068], ["Ru", 3.902, 4.887, 8.067], ["Ru", 0.783, 3.074, 9.167], ["Ru", 1.569, 0.553, 9.183], ["Ru", 3.102, 3.825, 10.366], ["Ru", 3.9, 1.298, 10.376], ["Ru", 0.768, 4.469, 11.423], ["Ru", 1.597, 1.994, 11.425], ["Ru", 3.81, 2.725, 12.764], ["Ru", 3.051, 0.172, 12.763], ["B", 0.306, 0.993, 12.764], ["Ru", 1.598, 1.994, 14.103], ["Ru", 0.769, 4.468, 14.105], ["Ru", 3.901, 1.298, 15.152], ["Ru", 3.103, 3.825, 15.161], ["Ru", 1.57, 0.553, 16.344], ["Ru", 0.784, 3.074, 16.36], ["Ru", 3.129, 2.362, 17.459], ["Ru", 3.903, 4.887, 17.46], ["Ru", 0.787, 1.621, 18.62], ["Ru", 1.572, 4.146, 18.624], ["Ru", 3.909, 3.431, 19.75], ["Ru", 3.131, 0.907, 19.752], ["Ru", 1.567, 2.704, 20.896], ["Ru", 0.788, 0.18, 20.894], ["Ru", 3.909, 1.978, 22.038], ["Ru", 3.13, 4.503, 22.039]], "upper_crystal": {"fills_the_heights_above_A": 22.608, "vectors_A": [[-4.6836, 0.0, 0.0], [0.0, -5.0477, 0.0], [2.3418, -0.7243, 1.1417]], "atoms_A": [["Ru", 5.471, 1.624, 18.612], ["Ru", 3.91, 3.424, 19.754]]}}, "run_times": ["r²SCAN relaxation between two leads, in our DFT code (58 atoms): 11 s on one H200.", "r²SCAN relaxation of a bicrystal and its third vector, in our DFT code, 2 runs (176 to 177 atoms): 48 to 421 s each on 32 vCPUs (AMD EPYC, AMD EPYC 9755).", "r²SCAN relaxation between two leads, in our DFT code, 2 runs (59 to 233 atoms): 54 to 1,468 s each on 32 vCPUs (AMD EPYC, AMD EPYC 9755).", "r²SCAN transmission in our DFT code (345 atoms): 697 s on one H100.", "PBEsol transmission in our DFT code, 2 runs (86 to 345 atoms): 49 to 610 s each on one H100.", "LAK transmission in our DFT code (345 atoms): 853 s on one H100.", "r²SCAN transmission in our DFT code, 2 runs (86 to 87 atoms): 382 to 2,255 s each on 32 vCPUs (Intel Xeon).", "LAK transmission in our DFT code, 2 runs (86 to 87 atoms): 782 to 1,852 s each on 32 vCPUs (AMD EPYC, AMD EPYC 9755).", "r²SCAN relaxation of a bicrystal and its third vector, in our DFT code, 2 runs (44 to 45 atoms): 20 to 111 s each on 16 vCPUs (AMD EPYC, Intel Xeon 6975P-C).", "PBEsol transmission in our DFT code (87 atoms): 1,454 s on 32 vCPUs (AMD EPYC 9755)."]}